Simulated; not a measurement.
{"formula": "(C6H10N2)(ClO4)2", "space_group": "P-1", "property": "refractive index and optical absorption", "method": {"name": "r²SCAN+rVV10 by independent particles, moved to HSE06's gap, without excitons, local fields, phonons or spin–orbit coupling", "program": "dft", "known_error": "In our tests on three crystals of molecules or rare-gas atoms the refractive index was 6 to 9% too high, partly because their relaxed cells are denser than the measured ones."}, "notes": ["Local fields, which are strong in a molecule or a molecular ion, would lower the index most along its bonds, and can halve the birefringence, though they hardly changed a carbonate's.", "The onsets rest on HSE06's gap, which is too narrow in such crystals, and leave out excitons, which lower a real edge and so take back much of that error, or reverse it. In our two tests, that gap lay 0.3 and 0.4 eV above the measured edge of absorption.", "Coordinates of k are in the reciprocal axes of the conventional cell.", "The remaining notes are on the crystal's structure and ground state.", "In a crystal of molecules, the gap in r²SCAN+rVV10 was typically 35 to 45% narrower than by G₀W₀ in our tests."], "values": {"refractive_index_at_long_wavelengths": 1.68, "electronic_permittivity": 2.83, "refractive_index_at_589_nm": 1.71, "refractive_index_at_589_nm_by_polarisation": {"at 35° from c": 1.58, "at 25° from b": 1.76, "at 47° from a": 1.77}, "birefringence_at_long_wavelengths": 0.173, "birefringence_at_589_nm": 0.192, "abbe_number": 39, "onset_of_direct_absorption_at_1_per_μm_eV": 5.72, "onset_above_band_gap_eV": 0.01, "onset_of_direct_absorption_at_10_per_μm_eV": 5.73, "direct_absorption_at_589_nm_per_μm": 0, "efficiency_of_an_ideal_solar_cell_0.5_μm_thick_by_direct_absorption_percent": 0.0}, "structure": {"cell": {"a": 5.017, "b": 7.108, "c": 8.581, "alpha": 104.02, "beta": 102.3, "gamma": 108.97}, "sites": [["C", "2i", 0.1113, 0.2081, 0.1091], ["C", "2i", 0.14, 0.8655, 0.0309], ["C", "2i", 0.2463, 0.0725, 0.1377], ["H", "2i", 0.1993, 0.3695, 0.1942], ["H", "2i", 0.2467, 0.7613, 0.0567], ["H", "2i", 0.3279, 0.7183, 0.7168], ["H", "2i", 0.4138, 0.9606, 0.6991], ["H", "2i", 0.4511, 0.2036, 0.3953], ["O", "2i", 0.1579, 0.8608, 0.4081], ["O", "2i", 0.1644, 0.4835, 0.7783], ["O", "2i", 0.2506, 0.3427, 0.5244], ["O", "2i", 0.3329, 0.2074, 0.7499], ["N", "2i", 0.5064, 0.153, 0.2881], ["Cl", "2i", 0.1466, 0.291, 0.6607]], "relaxed_in": "r²SCAN+rVV10", "starting_structure": "a measured one from the Crystallography Open Database"}, "ground_state": {"method": "r²SCAN+rVV10", "program": "dft", "energy_above_hull_meV_per_atom": 717, "magnetic_order": "none"}, "notes_on_the_results": {"notes": ["Every transition is moved up by 0.84 eV, which makes the least direct gap 5.72 eV, as in HSE06. That is also its band gap.", "The transition across r²SCAN+rVV10's least direct gap, at the zone-boundary point k = (0.5, 0, 0), is allowed: its Kane energy 2|p|²/m is 1.67 eV, as a mean over polarisations.", "Some polarisation reaches 1 per μm at 5.72 eV, and at 6.19 eV all of them do, a spread of 0.47 eV. The first polarisation lies at 32° from a and the last at 36° from c, 80° apart.", "Up to 13 eV, the mean ε₂, smoothed by 0.1 eV, has peaks of 6.4 at 6.2 eV, 3.4 at 9.6 eV and 3.6 at 12.2 eV."]}, "run_times": {"this_property": ["HSE06 single point with band energies (28 atoms, 24 k-points, bands at 5 k-points): 19 s on 16 vCPUs (AMD EPYC).", "r²SCAN+rVV10 single point with independent-particle optics (28 atoms, 72 k-points, 36-point k-mesh for the optics, 120 bands, k·p interpolation between the k-points): 19 s on 16 vCPUs (AMD EPYC).", "r²SCAN+rVV10 single point with independent-particle optics (28 atoms, 72 k-points, 1 k-point for the optics, 46 empty bands): 16 s on 16 vCPUs (AMD EPYC).", "Together these used 14 vCPU-minutes."]}}